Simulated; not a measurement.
{"formula": "La4BiSb2P", "space_group": "P2/m", "property": "orbital make-up of the electronic states", "method": {"name": "r²SCAN+rVV10, with Löwdin's projections of the states", "program": "our DFT code", "known_error": "In our tests on 61 crystals, our DFT code and VASP agreed within 0.05 eV on a centre and 1 point on a share nine times in ten, but another choice of orbitals often changes a share by 10 to 60% of itself, and typically moves a centre by 0.1 eV, or by 0.3 for an early metal's d and 0.7 for a metal's p."}, "notes": ["Our DFT code projects the states on free atoms' orbitals, made orthogonal by Löwdin's method, and our own script averages over energy, so counts and shares are approximate.", "A shell's centre is the mean energy of the middle 80% of its filled states, over all its element's atoms, and its marks are the means around their 10% and 90% points. Its count includes its share of the bonds, so a formally empty shell has one too.", "Energies are from the Fermi level, and states are counted down to −12 eV, or −17 for La 5d, Bi 6s, Bi 6p, Sb 5s, Sb 5p and P 3p. A shell may have gaps between its marks, so its centre is a mean and needn't be a level. Weight in a distant band can pull a mark far out, and the centre too.", "Densities of states are of both spins, and are converged to about 5%, except beside narrow peaks and in dips. Those at the Fermi level are averaged over about 0.1 eV, so beside a steep edge they take in its tail.", "The rest of the states lies in shells that aren't named, such as most elements' outer s, or in no orbital, as between the atoms. Most metals' empty p shells aren't projected on, so their neighbours' counts and shares take in part of that weight.", "The d shell of La is wide enough to take in part of the neighbours' states, so its weight in the filled states and at the Fermi level can be too high.", "The f shell of La is empty in the free atom, so its count is mixed in from other states, and its weight in the filled states and at the Fermi level depends much on the projection.", "These states are calculated without spin–orbit coupling, which would split Bi 6p and Sb 5p."], "values": {"filled_shells": {"La 5d": {"electrons_per_atom": 1.9, "centre_eV": null, "lower_mark_eV": null, "upper_mark_eV": -0.9}, "La 4f": {"electrons_per_atom": 0.2, "centre_eV": -1.19, "lower_mark_eV": -3.7, "upper_mark_eV": -0.4}, "Bi 6s": {"electrons_per_atom": 1.5, "centre_eV": -10.19, "lower_mark_eV": -10.3, "upper_mark_eV": -9.8}, "Bi 6p": {"electrons_per_atom": 3.7, "centre_eV": -1.61, "lower_mark_eV": -2.7, "upper_mark_eV": -0.7}, "Sb 5s": {"electrons_per_atom": 1.5, "centre_eV": -8.4, "lower_mark_eV": -8.7, "upper_mark_eV": -8.1}, "Sb 5p": {"electrons_per_atom": 3.8, "centre_eV": -1.59, "lower_mark_eV": -2.7, "upper_mark_eV": -0.7}, "P 3p": {"electrons_per_atom": 4.0, "centre_eV": -1.86, "lower_mark_eV": -2.7, "upper_mark_eV": -1.1}}, "states_at_the_fermi_level_per_eV_per_atom": 0.068, "mean_states_per_eV_per_atom_in_ranges_from_the_fermi_level": {"−1.5 to 0 eV": 0.77, "−0.3 to 0 eV": 0.089, "0 to 0.3 eV": 0.074, "0 to 1.5 eV": 0.32}, "shares_at_the_fermi_level_percent": {"La 5d": 42, "Sb 5p": 24, "Bi 6p": 13, "La 4f": 12, "P 3p": 7, "the rest": 2}, "states_at_the_fermi_level_per_eV_per_atom_of_its_element": {"La 5d": 0.057, "La 4f": 0.016, "Bi 6s": 0.0, "Bi 6p": 0.068, "Sb 5s": 0.0, "Sb 5p": 0.066, "P 3p": 0.035}}, "structure": {"cell": {"a": 7.883, "b": 4.543, "c": 7.898, "beta": 109.38}, "sites": [["La", "2m", 0.2379, 0, 0.7354], ["La", "2n", 0.2453, 0.5, 0.26], ["Bi", "1a", 0, 0, 0], ["Sb", "1e", 0.5, 0.5, 0], ["Sb", "1g", 0.5, 0, 0.5], ["P", "1f", 0, 0.5, 0.5]], "relaxed_in": "r²SCAN+rVV10", "starting_structure": "a calculated one from the Alexandria database"}, "ground_state": {"method": "r²SCAN+rVV10", "program": "our DFT code", "energy_above_hull_meV_per_atom": 45, "magnetic_order": "none"}, "notes_on_the_results": {"notes": ["Part of La 5d lies far down, among the s bands, which pull its lower mark down to −7.2 eV, and can pull its centre too, which comes out at −2.06 eV, so neither is given as a value.", "Within 1.5 eV of the Fermi level the density of states, per eV and atom and averaged over about 0.1 eV, is highest (1.79) at the lower end of that range. Within 1.5 eV of the Fermi level it is lowest (0.051) at +0.05 eV.", "The remaining notes are on the crystal's structure and ground state.", "Spin–orbit coupling takes the ground state's density of states at the Fermi level from 0.07 to 0.09 per eV per atom."]}, "run_times": {"this_property": ["Our DFT code, r²SCAN+rVV10 single point with density of states (8 atoms, 200 k-points, 1,215-point k-mesh for the density of states): 62 s on 16 vCPUs (Intel Xeon)."]}}